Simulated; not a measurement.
{"formula": "Mg5TiPd6", "space_group": "Cmmm", "property": "orbital make-up of the electronic states", "method": {"name": "r²SCAN, with Löwdin's projections of the states", "program": "our DFT code", "known_error": "In our tests on 61 crystals, our DFT code and VASP agreed within 0.05 eV on a centre and 1 point on a share nine times in ten, but another choice of orbitals often changes a share by 10 to 60% of itself, and typically moves a centre by 0.1 eV, or by 0.3 for an early metal's d and 0.7 for a metal's p."}, "notes": ["Our DFT code projects the states on free atoms' orbitals, made orthogonal by Löwdin's method, and our own script averages over energy, so counts and shares are approximate.", "A shell's centre is the mean energy of the middle 80% of its filled states, over all its element's atoms, and its marks are the means around their 10% and 90% points. Its count includes its share of the bonds, so a formally empty shell has one too.", "Energies are from the Fermi level, and states are counted down to −12 eV, or −17 for Ti 3d. A shell may have gaps between its marks, so its centre is a mean and needn't be a level. Weight in a distant band can pull a mark far out, and the centre too.", "Densities of states are of both spins, and are converged to about 5%, except beside narrow peaks and in dips. Those at the Fermi level are averaged over about 0.1 eV, so beside a steep edge they take in its tail."], "caution": "Some of these results are doubtful; see the notes after them.", "values": {"filled_shells": {"Ti 3d": {"electrons_per_atom": 2.8, "centre_eV": -2.36, "lower_mark_eV": -4.6, "upper_mark_eV": -0.2}, "Pd 4d": {"electrons_per_atom": 9.5, "centre_eV": -3.42, "lower_mark_eV": -4.6, "upper_mark_eV": -2.3}}, "states_at_the_fermi_level_per_eV_per_atom": 0.45, "mean_states_per_eV_per_atom_in_ranges_from_the_fermi_level": {"−1.5 to 0 eV": 0.33, "−0.3 to 0 eV": 0.5, "0 to 0.3 eV": 0.45, "0 to 1.5 eV": 0.54}, "shares_at_the_fermi_level_percent": {"Ti 3d": 26, "Pd 4d": 24, "the rest": 49}, "states_at_the_fermi_level_per_eV_per_atom_of_its_element": {"Ti 3d": 1.44, "Pd 4d": 0.22}}, "structure": {"cell": {"a": 4.51, "b": 13.554, "c": 6.177}, "sites": [["Mg", "2a", 0, 0, 0], ["Mg", "4i", 0, 0.3337, 0], ["Mg", "4j", 0, 0.3303, 0.5], ["Ti", "2d", 0, 0, 0.5], ["Pd", "4l", 0, 0.5, 0.2592], ["Pd", "8n", 0, 0.1615, 0.2511]], "relaxed_in": "r²SCAN", "starting_structure": "a calculated one from the Alexandria database"}, "ground_state": {"method": "r²SCAN", "program": "our DFT code", "energy_above_hull_meV_per_atom": 5, "magnetic_order": "none"}, "notes_on_the_results": {"notes": ["Within 1.5 eV of the Fermi level the density of states, per eV and atom and averaged over about 0.1 eV, is highest (0.70) at the upper end of that range. Within 1.5 eV of the Fermi level it is lowest (0.21) at −1.25 eV.", "The rest of the states lies in shells that aren't named, such as most elements' outer s, or in no orbital, as between the atoms. At the Fermi level it is so large that the named shells are a poor description. Most metals' empty p shells aren't projected on, so their neighbours' counts and shares take in part of that weight."]}, "run_times": {"this_property": ["Our DFT code, r²SCAN single point with density of states (12 atoms, 384 k-points, 2,475-point k-mesh for the density of states): 42 s on 16 vCPUs (AMD EPYC)."]}}